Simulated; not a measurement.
{"formula": "Cu2ZrSe2S", "space_group": "C2/m", "property": "relaxed structure and formation energy", "method": {"name": "r²SCAN", "program": "dft", "known_error": "On compounds other than oxides and halides in our tests, it missed measured formation enthalpies by 0.06 eV per atom and volumes by 1.6% on average. Its competing phases and elements may have used any of our builds. Put on one zero, their energies agreed within 0.13 meV per atom in nine of ten, but about one magnetic run in fifty ended in another state."}, "notes": ["A learned potential took the relaxation's first steps, and DFT finished it. No distortion of lower symmetry was looked for, except any that an order of spins or orbitals brings, so the crystal may be unstable against one.", "The hull is built from a list of measured and predicted phases of these elements, in the same method. Most of those were relaxed by a learned potential and then loosely by DFT, which in a few left the potential's cell as it was.", "In our tests the cohesive energies of 22 transition metals missed by 0.4 eV per atom on average, and a compound carries its elements' errors in proportion.", "A label such as Cu1 counts that element's sites, in the structure's order.", "r²SCAN puts Cu's and Ag's filled d levels too high, so such a compound's gap is typically 0.6 to 1.1 eV too narrow, and can close."], "caution": "Some of these results are doubtful; see the notes after them.", "values": {"formation_energy_eV_per_atom": -0.925, "energy_above_hull_meV_per_atom": 17, "cohesive_energy_eV_per_atom": 4.51, "band_gap_eV": 0.4, "gap_is_direct": false, "least_direct_gap_eV": 0.46, "density_g_per_cm3": 5.64, "volume_Å3_per_atom": 20.03, "magnetic_order": "none", "dimensions_of_bonding": 3, "is_polar": false, "nearest_neighbours_Å": {"Cu–S": 2.24, "Cu–Se": 2.38, "Zr–Se": 2.59}, "neighbours": {"Cu1": "4 Se (2 at 2.40, 1 at 2.43 and 1 at 2.49 Å), 1 Cu at 2.61 Å and 2 Zr at 2.95 Å [CuSe₄ tetrahedron, angles 103 to 116°]", "Cu2": "3 S (1 at 2.24 and 2 at 2.64 Å), 1 Se at 2.38 Å, 2 Cu at 2.52 Å and 1 Zr at 2.85 Å [CuS₃Se tetrahedron, uneven bonds, angles 93 to 125°]", "Zr": "3 Se (1 at 2.59 and 2 at 2.65 Å), 3 S (2 at 2.73 and 1 at 2.78 Å) and 3 Cu (1 at 2.85 and 2 at 2.95 Å) [ZrSe₃S₃ octahedron, angles 80 to 101°]", "Se1": "2 Cu at 2.43 and 2.49 Å and 2 Zr at 2.65 Å", "Se2": "3 Cu (1 at 2.38 and 2 at 2.40 Å) and 1 Zr at 2.59 Å", "S": "3 Cu (1 at 2.24 and 2 at 2.64 Å) and 3 Zr (2 at 2.73 and 1 at 2.78 Å)"}, "shortest_distances_of_other_pairs_Å": {"Zr–Zr": 3.82}, "lowest_mixture_of_other_formulas": [{"formula": "Cu2ZrSe3", "space_group": "C2/m", "share_of_atoms": 0.5, "formation_energy_eV_per_atom": -0.888, "structure_is_by_analogy": true}, {"formula": "Cu2ZrSeS2", "space_group": "C2/m", "share_of_atoms": 0.5, "formation_energy_eV_per_atom": -0.985, "structure_is_from": "OQMD"}], "energy_above_that_mixture_meV_per_atom": 12}, "structure": {"cell": {"a": 18.83, "b": 3.823, "c": 6.711, "beta": 95.68}, "sites": [["Cu", "4i", 0.0449, 0, 0.1607], ["Cu", "4i", 0.293, 0, 0.5378], ["Zr", "4i", 0.3465, 0, 0.9504], ["Se", "4i", 0.0867, 0, 0.8302], ["Se", "4i", 0.4175, 0, 0.6396], ["S", "4i", 0.2434, 0, 0.2198]], "relaxed_in": "r²SCAN", "before_relaxation": {"source": "a calculated one from the Open Quantum Materials Database", "space_group": "C2/m", "cell": {"a": 18.926, "b": 3.825, "c": 6.718, "beta": 95.81}, "sites": [["Cu", "4i", 0.0459, 0, 0.159], ["Cu", "4i", 0.2915, 0, 0.5452], ["Zr", "4i", 0.3467, 0, 0.9544], ["Se", "4i", 0.0859, 0, 0.8237], ["Se", "4i", 0.417, 0, 0.6387], ["S", "4i", 0.2436, 0, 0.2194]]}}, "notes_on_the_results": {"notes": ["With a gap as narrow as this crystal's, r²SCAN can put the wrong valley lowest, as it does in Ge.", "Through its 4 Se, Cu1 shares edges with 1 Cu and 2 Zr, and corners with 4 Cu (Cu–Se–Cu 106 to 113°) and 2 Zr. Through its 1 Se and 3 S, Cu2 shares a face with 1 Zr, edges with 2 Cu, and corners with 4 Cu (Cu–S/Se–Cu 93 to 113°) and 7 Zr. Through its 3 Se and 3 S, Zr shares a face with 1 Cu, edges with 2 Cu and 4 Zr, and corners with 9 Cu.", "The formation energy is relative to fcc Cu, ω-Zr (lower in r²SCAN than its usual form), trigonal Se and orthorhombic S₈.", "The crystal lies 17 meV per atom above another structure of this formula, one from OQMD in space group C2/m too but with its atoms arranged differently. That structure has a formation energy of −0.941 eV per atom and 20.5 Å³ per atom, and is listed with 12 atoms in its primitive cell. On its own mesh of k-points, that structure's gap is 0.6 eV in r²SCAN (a full calculation, which looks between those k-points, may find it up to 1 eV narrower, or closed).", "No moments survive from a start with parallel spins.", "The band gap is indirect, from the zone-boundary point k = (1, 0, 0) to the zone-boundary point k = (0, 0, 0.5). The least direct gap lies at the zone-boundary point k = (0, 0, 0.5). Here k is in the reciprocal axes of the conventional cell."]}, "run_times": {"relaxation_and_ground_state": ["The learned potential PET-MAD, first guess at the structure, which DFT may not use (12 atoms): 9 s on 4 vCPUs (AMD EPYC).", "r²SCAN single point, 2 runs (12 atoms): 22 s (36 k-points, spin-polarised) and 23 s (160 k-points) on 4 vCPUs (AMD EPYC).", "r²SCAN relaxation (12 atoms, 100 k-points, 6 steps): 13 s on 16 vCPUs (AMD EPYC).", "r²SCAN single point with band energies, 2 runs (12 atoms, 135 k-points): 8 s (bands at 31 k-points) and 15 s (bands at 138 k-points) on 16 vCPUs (AMD EPYC).", "Together these used 13 vCPU-minutes."]}}